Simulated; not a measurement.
{"formula": "YPdAs2", "space_group": "I4/mmm", "property": "Bader charges", "method": {"name": "r²SCAN, with Bader's analysis of the density", "program": "our DFT code", "known_error": "In our tests on over 100 crystals, our DFT code's and VASP's mean charges of an element differed by 0.01 e in the median, and by about 0.3 e at most, in perchlorates, where our DFT code's match a calculation with all the electrons."}, "notes": ["Sites are numbered by element in the order of the structure's list, and are given only where an element's atoms differ by 0.05 e or more.", "A Bader charge is not an oxidation state: in a salt it's usually smaller, and in an alloy it also counts how the atoms share the space.", "Our own script averages the atoms' charges, and gives any maximum of the density on a bond between two like atoms of a non-metal or metalloid to those atoms.", "Electrons between the atoms, as in an electride, count as an atom's unless the density has a maximum there."], "structure": {"cell": {"a": 4.059, "c": 19.134}, "sites": [["Y", "4e", 0, 0, 0.1147], ["Pd", "4d", 0, 0.5, 0.25], ["As", "4c", 0, 0.5, 0], ["As", "4e", 0, 0, 0.331]], "relaxed_in": "r²SCAN", "starting_structure": "a calculated one from the Alexandria database"}, "values": {"mean_charges_e": {"Y": 1.77, "Pd": -0.32, "As": -0.72}, "charges_of_unlike_sites_e": {"As1": -0.75, "As2": -0.7}, "mean_basin_volumes_Å3": {"Y": 15.1, "Pd": 17.3, "As": 23.2}}, "ground_state": {"method": "r²SCAN", "program": "our DFT code", "energy_above_hull_meV_per_atom": 144, "magnetic_order": "none"}, "run_times": {"this_property": ["Our DFT code, r²SCAN single point with Bader charges (8 atoms, 576 k-points): 11 s on 4 vCPUs (AMD EPYC)."]}}